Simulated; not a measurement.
{"formula": "Y6Ni2Bi", "space_group": "Immm", "property": "Bader charges", "method": {"name": "r²SCAN, with Bader's analysis of the density", "program": "our DFT code", "known_error": "In our tests on over 100 crystals, our DFT code's and VASP's mean charges of an element differed by 0.01 e in the median, and by about 0.3 e at most, in perchlorates, where our DFT code's match a calculation with all the electrons."}, "notes": ["Sites are numbered by element in the order of the structure's list, and are given only where an element's atoms differ by 0.05 e or more.", "A Bader charge is not an oxidation state: in a salt it's usually smaller, and in an alloy it also counts how the atoms share the space.", "Our own script averages the atoms' charges, and gives any maximum of the density on a bond between two like atoms of a non-metal or metalloid to those atoms.", "Electrons between the atoms, as in an electride, count as an atom's unless the density has a maximum there.", "The values leave out spin–orbit coupling."], "structure": {"cell": {"a": 9.374, "b": 9.989, "c": 10.176}, "sites": [["Y", "8l", 0, 0.2868, 0.2208], ["Y", "8m", 0.1908, 0, 0.1739], ["Y", "8n", 0.3002, 0.3203, 0], ["Ni", "4g", 0, 0.1353, 0], ["Ni", "4i", 0, 0, 0.3747], ["Bi", "2b", 0, 0.5, 0.5], ["Bi", "2d", 0.5, 0, 0.5]], "relaxed_in": "r²SCAN", "starting_structure": "a calculated one from the Alexandria database"}, "values": {"mean_charges_e": {"Y": 1.08, "Ni": -2.2, "Bi": -2.09}, "charges_of_unlike_sites_e": {"Y1": 0.75, "Y2": 1.24, "Y3": 1.25, "Ni1": -2.09, "Ni2": -2.32}, "mean_basin_volumes_Å3": {"Y": 22.4, "Ni": 28.5, "Bi": 46.8}}, "ground_state": {"method": "r²SCAN", "program": "our DFT code", "energy_above_hull_meV_per_atom": 58, "magnetic_order": "none"}, "run_times": {"this_property": ["Our DFT code, r²SCAN single point with Bader charges (18 atoms, 192 k-points): 50 s on 16 vCPUs (Intel Xeon)."]}}